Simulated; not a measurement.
{"formula": "LaMoN3", "space_group": "R3c", "property": "surface energy and band edges", "of": {"face": "(1 0 -1 1)", "terminations": ["N, with La at 0.10 Å, N at 0.23 Å and Mo at 1.28 Å beneath it as cut", "N, with Mo at 0.79 Å beneath it as cut"]}, "method": {"name": "r²SCAN on a slab", "program": "dft"}, "notes": ["The cut breaks 28.3 La–N (2.57 to 3.16 Å) and 10.6 Mo–N (1.85 to 2.27 Å) bonds per nm², for the two new faces together.", "The slab's two sides differ, so its energy and stress are their means, and any pair of numbers is in the order of the terminations.", "The slab is bare and stoichiometric. A learned potential (PET-OMat) chose its cut.", "The remaining notes are on the crystal's structure and ground state.", "The gap in r²SCAN is typically 20 to 30% too narrow, by our tests."], "caution": "Some of these results are doubtful; see the notes after them.", "values": {"mean_surface_energy_J_per_m2": null, "ionisation_energy_eV": null, "electron_affinity_eV": null}, "structure": {"cell": {"a": 5.694, "c": 14.031}, "sites": [["La", "6a", 0, 0, 0], ["Mo", "6a", 0, 0, 0.247], ["N", "18b", 0.1147, 0.335, 0.3561]], "relaxed_in": "r²SCAN", "starting_structure": "a calculated one from the Materials Project", "slab": {"atoms": 50, "thickness_A": 23.3, "surface_cell": {"a": 5.69, "b": 5.72, "gamma": 119.9}}}, "ground_state": {"method": "r²SCAN", "program": "dft", "energy_above_hull_meV_per_atom": 0, "magnetic_order": "none"}, "notes_on_the_results": {"notes": ["As cut, the slab has an electric field inside, from a polar cut or from charge that passes between its sides, and it wasn't relaxed. Another termination of this face needn't have one. Such a field tilts a slab's levels, and makes its energy depend on its thickness. So its figures are unreliable, and none is given as a value."], "on_the_method": {"known_error": "None applies, since it gives no value."}}, "run_times": {"this_property": ["The learned potential PET-OMat, first guess at the structure, which DFT may not use (10 atoms): 9 s on 4 vCPUs (AMD EPYC).", "The learned potential PET-OMat, screening and relaxations of candidate slabs, 4 runs (at most 128 atoms): from 91 s (1 face) to 9.2 min (13 faces) on 16 vCPUs, summing to 14 min.", "r²SCAN relaxation in a fixed cell, 5 runs (cell with vacuum): from 28 s (40 atoms, 6 k-points, 7 steps) to 9.7 min (100 atoms, 28 k-points, 11 steps) on 16 vCPUs (AMD EPYC), summing to 15 min.", "r²SCAN single point, 20 runs: from 13 s (50 atoms, 16 k-points, cell with vacuum) to 6.8 min (100 atoms, 60 k-points, cell with vacuum) on 16 vCPUs, summing to 41 min.", "r²SCAN single point, 7 runs: from 12 s (10 atoms, 96 k-points) to 39 s (20 atoms, 72 k-points) on 4 vCPUs (AMD EPYC), summing to 2.6 min.", "r²SCAN single point with band energies (60 atoms, 12 k-points, bands at 29 k-points, cell with vacuum): 86 s on 16 vCPUs (AMD EPYC).", "r²SCAN single point with band energies, 2 runs (10 atoms, bands at 1 k-point): 8 s (4×4×4 k-mesh) and 9 s (5×5×5 k-mesh) on 4 vCPUs (AMD EPYC).", "HSE06 single point with band energies (10 atoms, 5×5×5 k-mesh, bands at 5 k-points): 29 s on 16 vCPUs (AMD EPYC).", "HSE06 single point, 2 runs (cell with vacuum): 68 s (40 atoms, 6 k-points) and 4.4 min (60 atoms, 12 k-points) on 16 vCPUs (AMD EPYC).", "Together these used 21 vCPU-hours.", "These runs were for 6 cuts of its faces together."]}}